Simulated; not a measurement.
{"formula": "Si(CN2)2", "space_group": "Pn-3m", "property": "point defect", "of": {"defect": "Si vacancy"}, "method": {"name": "r²SCAN supercell at one k-point, searched from several starting structures in PBEsol, corrected for its size, and set against HSE06's band edges", "program": "VASP 6.6.1, with our DFT code for the band edges and the permittivity, and pydefect 0.10.1 for the correction", "known_error": "This sort of defect wasn't checked systematically, but donors' levels deeper than 0.1 eV were 0.4 eV from measured ones on average, and anion vacancies' 0.6 eV; formation energies were 0.5 eV off for Schottky and Frenkel pairs, nearly all in halides, and a like calculation of neutral oxygen vacancies was 0.8 eV off."}, "notes": ["Charges from +2 to −4 were calculated, in a supercell of 56 atoms whose images lie 11.5 Å apart. There, at one mean-value k-point, away from Γ, VASP relaxed eight defect structures with PBEsol, and then, with r²SCAN, the best at each charge that the defect held. A relaxation stops, often at its first step in the second functional, once it is predicted to gain under 4 meV more in the first or 8 meV in the second, and that gain is counted. One that runs out of steps may have up to 50 meV left. The size correction (after Kumagai and Oba) uses a static permittivity of 4.5.", "The remaining notes are on the crystal's structure and ground state.", "The gap in r²SCAN is typically 20 to 30% too narrow, by our tests."], "caution": "Some of these results are doubtful; see the notes after them.", "values": {"stable_charges": null, "transition_levels": null, "formation_energy_with_fermi_level_at_valence_band_top_eV": null, "formation_energy_with_fermi_level_in_mid_gap_eV": null}, "structure": {"origin_choice": 2, "cell": {"a": 6.641}, "sites": [["Si", "2a", 0.25, 0.25, 0.25], ["C", "4b", 0, 0, 0], ["N", "8e", 0.1043, 0.1043, 0.1043]], "relaxed_in": "r²SCAN", "starting_structure": "a calculated one from the Materials Project"}, "ground_state": {"method": "r²SCAN", "program": "our DFT code", "energy_above_hull_meV_per_atom": 222, "magnetic_order": "none"}, "notes_on_the_results": {"notes": ["The perfect crystal gains by a distortion that a defect or a carrier set off in another calculation, so it is probably unstable at 0 K, and these numbers are for the undistorted form.", "The band edges are HSE06's, by our DFT code, 5.6 eV apart. Aligned by the mean electrostatic potential, HSE06's valence-band top lies 0.55 eV below r²SCAN's, and its conduction-band bottom 0.19 eV above r²SCAN's, whose gap is 4.82 eV with the supercell's settings. Unless it is said below, a deep level stays put while those edges move, so its depth changes by that edge's shift.", "The defect's levels aren't settled, since at a charge of −2 and −4 the whole cell rearranged. Started from the same rearrangement, the perfect supercell gains nothing that matters in PBEsol, so the rearrangement is the defect's own, and reaches too far for this cell.", "These further numbers aren't settled. States at a charge of −2 and −4 aren't counted, since the whole cell rearranged. If they are counted, then by r²SCAN's own states, at −2 and −4, (−2/−4) lies 1.61 eV below the conduction-band bottom. The formation energy in mid-gap is then 5.61 eV, under the conditions of growth that favour the defect most."]}, "run_times": {"this_property": ["Our DFT code, r²SCAN single point (14 atoms, 32 k-points): 8 s on 4 vCPUs (Intel Xeon Platinum 8375C).", "Our DFT code, HSE06 single point with band energies (14 atoms, 3×3×3 k-mesh, bands at 5 k-points): 19 s on 16 vCPUs (AMD EPYC).", "Our DFT code, r²SCAN single point with band energies (14 atoms, 54 k-points, bands at 4 k-points): 4 s on 4 vCPUs (Intel Xeon 6975P-C).", "Our DFT code, r²SCAN DFPT Γ-point phonons, permittivity and Born charges with their ground state (14 atoms, 32 k-points, further k-points of its own for the field's response): 32 s on 4 vCPUs (Intel Xeon 6975P-C).", "pydefect, finite-size charge corrections, 13 runs: 2 to 3 s each on 4 vCPUs, summing to 27 s.", "Its runs, timed or not, include those on the perfect crystal, and any on an element, but not those behind its hull of competing phases."]}}